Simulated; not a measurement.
{"series": "β-Hydride elimination from OiPr in MCp(OiPr)3, in the gas", "what_changes": "the central atom, M", "about": "These values are gathered from the members' own records, and the series may have further members that aren't given here. A pair of members is compared in the methods that have both. The methods disagree on it if two put it in opposite orders, each by more than any stated margin, and it's otherwise too close to tell if one is within that margin. Signs are counted likewise. A percentage is null where the mean size is within the margin. Agreement between methods doesn't show that they're right.", "quantities": [{"quantity": "the reaction's enthalpy at 298 K, in kJ/mol", "methods_and_checks": ["Single points, in Gaussian bases, on PBE0-D3(BJ) structures, with shared vibrational and spin–orbit terms. CCSD(T) is in a triple-zeta basis, with MP2's correction to quadruple zeta. A member may never have been made. The check that follows covers only the members that are marked as within it. On 16 measured enthalpies of reductive elimination (of H2, CH4, SiH4 or a halogen, mostly from groups 13 and 14), ωB97M-V is off by a mean of 11 kJ/mol (3.7%), and passes the marks that were set beforehand."], "members": [{"member": "TiCp(OiPr)3", "ωB97M-V": 170.6, "PBE0-D3(BJ)": 179.5, "r²SCAN-D4": 185.0, "ωB97M(2)": 179.2}, {"member": "ZrCp(OiPr)3", "ωB97M-V": 201.9, "PBE0-D3(BJ)": 206.2, "r²SCAN-D4": 205.4, "ωB97M(2)": 205.8}, {"member": "HfCp(OiPr)3", "ωB97M-V": 197.9, "PBE0-D3(BJ)": 201.5, "r²SCAN-D4": 202.4, "ωB97M(2)": 201.6}], "agreement": {"margin": 4.0, "all methods": {"on_each_member's_sign": {"agree": 3, "disagree": 0}, "on_each_pair's_order": {"agree": 2, "disagree": 0, "too_close_to_tell": 1}}, "PBE0-D3(BJ) against ωB97M-V": {"on_each_member's_sign": {"agree": 3, "disagree": 0}, "on_each_pair's_order": {"agree": 2, "disagree": 0, "too_close_to_tell": 1}, "mean_difference": 5.6, "mean_absolute_difference_as_percent_of_the_mean_size": 2.9, "mean_absolute_difference_in_changes_between_members_as_percent_of_their_mean_size": 16.9}, "r²SCAN-D4 against ωB97M-V": {"on_each_member's_sign": {"agree": 3, "disagree": 0}, "on_each_pair's_order": {"agree": 2, "disagree": 0, "too_close_to_tell": 1}, "mean_difference": 7.47, "mean_absolute_difference_as_percent_of_the_mean_size": 3.9, "mean_absolute_difference_in_changes_between_members_as_percent_of_their_mean_size": 34.8}, "ωB97M(2) against ωB97M-V": {"on_each_member's_sign": {"agree": 3, "disagree": 0}, "on_each_pair's_order": {"agree": 2, "disagree": 0, "too_close_to_tell": 1}, "mean_difference": 5.4, "mean_absolute_difference_as_percent_of_the_mean_size": 2.8, "mean_absolute_difference_in_changes_between_members_as_percent_of_their_mean_size": 15.7}}}, {"quantity": "the saddle point's enthalpy over the separate reactants at 298 K, in kJ/mol", "methods_and_checks": ["Single points, in Gaussian bases, on PBE0-D3(BJ) structures, with shared vibrational and spin–orbit terms. CCSD(T) is in a triple-zeta basis, with MP2's correction to quadruple zeta. A member may never have been made. The check that follows covers only the members that are marked as within it. A check on 9 measured activation energies (of β-hydride elimination from alkyls of B, Al and Ga, and of the decay of SiH4, Si2H6 and GeH4) missed its marks, as only 5 gave a saddle in PBE0. With ωB97M-V added for such saddles, 9 of the same cases give one, and ωB97M-V is off by a mean of 10 kJ/mol (6.3%), and most on Si2H6, whose saddle lies under its products. Its changes between like molecules are 83% off, and too few are clear for a verdict."], "members": [{"member": "TiCp(OiPr)3", "ωB97M-V": 200.5, "PBE0-D3(BJ)": 202.0, "r²SCAN-D4": 198.4, "ωB97M(2)": 204.6}, {"member": "ZrCp(OiPr)3", "note": "In enthalpy the saddle lies below the separate products, so parting those takes more than this barrier.", "ωB97M-V": 186.9, "PBE0-D3(BJ)": 194.2, "r²SCAN-D4": 187.4, "ωB97M(2)": 193.2}, {"member": "HfCp(OiPr)3", "note": "In enthalpy the saddle lies below the separate products, so parting those takes more than this barrier.", "ωB97M-V": 189.8, "PBE0-D3(BJ)": 199.3, "r²SCAN-D4": 194.2, "ωB97M(2)": 195.2}], "agreement": {"margin": 4.0, "all methods": {"on_each_member's_sign": {"agree": 3, "disagree": 0}, "on_each_pair's_order": {"agree": 1, "disagree": 0, "too_close_to_tell": 2}}, "PBE0-D3(BJ) against ωB97M-V": {"on_each_member's_sign": {"agree": 3, "disagree": 0}, "on_each_pair's_order": {"agree": 1, "disagree": 0, "too_close_to_tell": 2}, "mean_difference": 6.1, "mean_absolute_difference_as_percent_of_the_mean_size": 3.2, "mean_absolute_difference_in_changes_between_members_as_percent_of_their_mean_size": 58.8}, "r²SCAN-D4 against ωB97M-V": {"on_each_member's_sign": {"agree": 3, "disagree": 0}, "on_each_pair's_order": {"agree": 2, "disagree": 0, "too_close_to_tell": 1}, "mean_difference": 0.933, "mean_absolute_difference_as_percent_of_the_mean_size": 1.2, "mean_absolute_difference_in_changes_between_members_as_percent_of_their_mean_size": 47.8}, "ωB97M(2) against ωB97M-V": {"on_each_member's_sign": {"agree": 3, "disagree": 0}, "on_each_pair's_order": {"agree": 2, "disagree": 0, "too_close_to_tell": 1}, "mean_difference": 5.27, "mean_absolute_difference_as_percent_of_the_mean_size": 2.7, "mean_absolute_difference_in_changes_between_members_as_percent_of_their_mean_size": 16.2}}}]}